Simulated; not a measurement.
{"material": "amorphous Al₁O₁.₀₉N₀.₂₇ on InGaAs₂", "family": "amorphous insulators on silicon, germanium and other cubic channels", "design": {"channel": "InGaAs2", "host": "Al", "guest": null, "share": 0.4, "nitrogen": 0.2}, "what": "one periodic stack of amorphous Al₁O₁.₀₉N₀.₂₇ and InGaAs₂(001), with two interfaces", "formula": "Al75Ga24In24As40N23O90", "method": "A stack is periodic, with two abrupt interfaces on InGaAs₂(001), and has no native oxide, interlayer, hydrogen or fixed charge. Both of the channel's faces end in Ga and In. The insulator has just enough extra anions to take the electrons of the faces' cut bonds. The channel is an unstrained, ordered cell of eight atoms, and not a random alloy. The insulator was melted and quenched between the faces by the learned potential PET-MAD, with every mass set to 25 u, under restraints that keep the channel whole, its back bonds free of anions, the anions apart and the film unpolarised. Then r²SCAN relaxed it for up to about eight steps at one k-point, with the channel's inner planes held, and lined up the two sides by the potentials at their atoms. The insulator's edges are medians over 6 cells of the glass alone, which PET-MAD quenched and r²SCAN relaxed. They are from PBE0 with 1/ε∞ of exact exchange, in one snapshot of PET-MAD's zero-point and 300 K vibrations. The channel's edges are HSE06's at r²SCAN's lattice, with the valence edge raised as spin–orbit coupling raises r²SCAN's. The code is our DFT code, but for the channel's lattice and spin–orbit shift and the glass's ε∞, which are VASP's.", "check_against_measurements": {"summary": "This method failed its check, against internal photoemission from one group on 12 channels and photoemission from seven groups on silicon. Between channels, a change in the insulator's conduction edge over the channel's valence edge was 0.68 eV off (root mean square), where 0.5 was allowed and predicting no change gives 0.70. A change of insulator was 0.69 eV off for electrons, against 0.64, and 0.87 for holes, against 0.92. Without silica, both were about twice as far off as predicting no change. Against internal photoemission, the conduction edges of insulators other than silica lay 0.5 eV too low on silicon, on average, and 0.5 eV too high on germanium. Barriers for holes were 0.7 eV too high on average, and Al₂O₃'s and HfO₂'s on silicon 0.9 to 2.3 eV too high. Nine of the alloy channels weren't compared, SiGe among them. The channel's gap, which the barrier for electrons subtracts, is unchecked, as are the density, the permittivity and the bonds.", "properties": {}}, "caveats": ["The potential feels no long-range field, and it sets where the ions near the interface end up, and so the interface's dipole. Melting eight pairs again in r²SCAN moved their mean barriers by up to 0.7 eV, and the standard errors leave that out.", "A stack has a gap if r²SCAN gives it over 0.3 eV at its one k-point. The others are averaged in, and the mean is unsound if they are the majority.", "By our own rule, a cell is partly crystallised if its cations' strongest Bragg peak is over half a perfect crystal's. Glassy ones have 0.15 to 0.4 of it, and some lie between.", "The hybrid's gaps of these glasses can miss those of real films by about 2 eV either way. Silica's is 9.9 eV against a measured 8.9 (Afanas'ev and Stesmans, 2000)."], "against_photoemission": "This very pair wasn't compared. In the check's Al₂O₃ on InGaAs₂, the insulator's conduction edge over the channel's valence edge is 0.27 eV below one group's measured value, and the barrier for holes is 1.33 eV above what follows from that group's gap of the insulator. Nitrogen moves the valence edge, and this design may miss by another amount.", "this_stack": {"electron_barrier_ev": 3.172, "hole_barrier_ev": 2.232, "r2scan_gap_at_one_k_point_ev": 0.824}, "mean_of_all_stacks": {"electron_barrier_ev": 2.731, "hole_barrier_ev": 2.672, "percent_with_a_gap": 90.0}, "partly_crystallised": false, "strongest_bragg_peak_of_the_cations": 0.172, "mean_atom_of_the_channel_faces": {"bonds_to_insulator_anions": 2.0, "bonds_to_insulator_cations": 0.438, "bonds_along_the_face": 0.0, "share_with_under_four_bonds": 0.125}, "largest_force_left_ev_angstrom": 0.095, "quench_ps": 13.8, "structure_from_learned_potential": {"lattice_angstrom": [[11.782, 0.0, 0.0], [0.0, 11.782, 0.0], [0.0, 0.0, 32.81]], "sites_fractional": [["Ga", 0.9667, 0.0212, 0.4402], ["In", 0.2309, 0.2018, 0.4482], ["Ga", 0.9937, 0.4816, 0.454], ["In", 0.1852, 0.7262, 0.4498], ["Ga", 0.5337, 0.0228, 0.4491], ["In", 0.7581, 0.284, 0.4578], ["Ga", 0.521, 0.5476, 0.4387], ["In", 0.7679, 0.747, 0.4579], ["As", 0.1219, 0.3683, 0.4091], ["As", 0.3936, 0.1191, 0.4047], ["As", 0.0948, 0.8814, 0.4023], ["As", 0.3662, 0.6459, 0.4047], ["As", 0.6165, 0.3859, 0.407], ["As", 0.8671, 0.1575, 0.3991], ["As", 0.6276, 0.8703, 0.4083], ["As", 0.8929, 0.6229, 0.407], ["Ga", 0.0037, 0.2548, 0.3584], ["In", 0.249, 0.9959, 0.3594], ["Ga", 0.996, 0.7457, 0.3577], ["In", 0.2487, 0.4987, 0.3604], ["Ga", 0.5028, 0.2538, 0.36], ["In", 0.7486, 0.0026, 0.3606], ["Ga", 0.504, 0.7602, 0.3605], ["In", 0.7553, 0.504, 0.36], ["As", 0.1151, 0.125, 0.3142], ["As", 0.385, 0.375, 0.3142], ["As", 0.1151, 0.625, 0.3142], ["As", 0.385, 0.875, 0.3142], ["As", 0.6151, 0.125, 0.3142], ["As", 0.885, 0.375, 0.3142], ["As", 0.6151, 0.625, 0.3142], ["As", 0.885, 0.875, 0.3142], ["Ga", 0.0, 0.0, 0.2693], ["In", 0.25, 0.25, 0.2693], ["Ga", 0.0, 0.5, 0.2693], ["In", 0.25, 0.75, 0.2693], ["Ga", 0.5, 0.0, 0.2693], ["In", 0.75, 0.25, 0.2693], ["Ga", 0.5, 0.5, 0.2693], ["In", 0.75, 0.75, 0.2693], ["As", 0.1151, 0.375, 0.2244], ["As", 0.385, 0.125, 0.2244], ["As", 0.1151, 0.875, 0.2244], ["As", 0.385, 0.625, 0.2244], ["As", 0.6151, 0.375, 0.2244], ["As", 0.885, 0.125, 0.2244], ["As", 0.6151, 0.875, 0.2244], ["As", 0.885, 0.625, 0.2244], ["Ga", 0.0, 0.25, 0.1795], ["In", 0.25, 0.0, 0.1795], ["Ga", 0.0, 0.75, 0.1795], ["In", 0.25, 0.5, 0.1795], ["Ga", 0.5, 0.25, 0.1795], ["In", 0.75, 0.0, 0.1795], ["Ga", 0.5, 0.75, 0.1795], ["In", 0.75, 0.5, 0.1795], ["As", 0.1151, 0.125, 0.1347], ["As", 0.385, 0.375, 0.1347], ["As", 0.1151, 0.625, 0.1347], ["As", 0.385, 0.875, 0.1347], ["As", 0.6151, 0.125, 0.1347], ["As", 0.885, 0.375, 0.1347], ["As", 0.6151, 0.625, 0.1347], ["As", 0.885, 0.875, 0.1347], ["Ga", 0.0054, 0.9984, 0.0885], ["In", 0.2439, 0.2582, 0.0886], ["Ga", 0.997, 0.5056, 0.091], ["In", 0.2573, 0.7503, 0.0869], ["Ga", 0.5, 0.9954, 0.0916], ["In", 0.7509, 0.248, 0.0898], ["Ga", 0.495, 0.5056, 0.0907], ["In", 0.75, 0.7501, 0.0888], ["As", 0.1242, 0.4015, 0.0433], ["As", 0.3724, 0.1104, 0.049], ["As", 0.122, 0.8789, 0.0413], ["As", 0.3942, 0.6247, 0.0396], ["As", 0.6052, 0.3754, 0.0491], ["As", 0.8942, 0.1269, 0.0442], ["As", 0.6161, 0.8822, 0.0454], ["As", 0.8623, 0.5997, 0.0481], ["Ga", 0.9708, 0.2994, 0.0091], ["In", 0.2681, 0.9953, 0.9915], ["Ga", 0.9756, 0.7447, 0.0148], ["In", 0.2178, 0.5563, 0.9896], ["Ga", 0.5073, 0.223, 0.0133], ["In", 0.7456, 0.0148, 0.0007], ["Ga", 0.5598, 0.7154, 0.0022], ["In", 0.7738, 0.4026, 0.9977], ["N", 0.3941, 0.31, 0.7086], ["Al", 0.6627, 0.4593, 0.6857], ["N", 0.3363, 0.0669, 0.7465], ["Al", 0.7772, 0.714, 0.8678], ["O", 0.5419, 0.0552, 0.724], ["Al", 0.8034, 0.5755, 0.7373], ["O", 0.5873, 0.4855, 0.6358], ["Al", 0.6175, 0.0127, 0.6794], ["N", 0.6764, 0.3913, 0.9386], ["O", 0.6714, 0.8155, 0.5646], ["Al", 0.1337, 0.8304, 0.8072], ["Al", 0.045, 0.5637, 0.6096], ["O", 0.2441, 0.553, 0.8629], ["Al", 0.2417, 0.9501, 0.7317], ["Al", 0.8113, 0.2283, 0.704], ["O", 0.9562, 0.0154, 0.6372], ["Al", 0.4399, 0.355, 0.8262], ["Al", 0.1499, 0.4338, 0.8761], ["Al", 0.4597, 0.9527, 0.7557], ["N", 0.7981, 0.2098, 0.5153], ["O", 0.2849, 0.9202, 0.5376], ["Al", 0.0829, 0.7573, 0.6834], ["O", 0.4272, 0.2722, 0.5205], ["Al", 0.8182, 0.0814, 0.7887], ["O", 0.0168, 0.2994, 0.9539], ["O", 0.8994, 0.7213, 0.8363], ["O", 0.0841, 0.2975, 0.7519], ["O", 0.6731, 0.0316, 0.5381], ["Al", 0.55, 0.632, 0.5151], ["O", 0.7675, 0.1386, 0.6045], ["O", 0.9436, 0.2985, 0.6794], ["O", 0.4004, 0.1118, 0.5783], ["Al", 0.8762, 0.7854, 0.7874], ["Al", 0.3327, 0.1092, 0.8002], ["O", 0.7844, 0.7006, 0.612], ["N", 0.3158, 0.2964, 0.6141], ["Al", 0.6009, 0.9242, 0.8224], ["O", 0.0555, 0.6466, 0.9791], ["Al", 0.8081, 0.0298, 0.6381], ["Al", 0.7499, 0.6816, 0.557], ["Al", 0.098, 0.1442, 0.5167], ["O", 0.8557, 0.003, 0.8814], ["Al", 0.5549, 0.5753, 0.8518], ["Al", 0.25, 0.1665, 0.6334], ["O", 0.9426, 0.5483, 0.7427], ["Al", 0.6544, 0.4263, 0.7885], ["N", 0.3072, 0.5883, 0.9373], ["O", 0.6917, 0.0423, 0.8177], ["Al", 0.1923, 0.7458, 0.6005], ["O", 0.0441, 0.4913, 0.9077], ["N", 0.1179, 0.9108, 0.6962], ["O", 0.4354, 0.2012, 0.8288], ["O", 0.3849, 0.9154, 0.9571], ["Al", 0.8703, 0.3736, 0.6371], ["Al", 0.5919, 0.4519, 0.5832], ["Al", 0.3486, 0.4701, 0.903], ["O", 0.6735, 0.3532, 0.8326], ["O", 0.4782, 0.9931, 0.5021], ["O", 0.0879, 0.8015, 0.4993], ["O", 0.1542, 0.4821, 0.5904], ["Al", 0.4127, 0.1517, 0.7084], ["O", 0.3447, 0.5094, 0.6429], ["O", 0.6796, 0.6053, 0.8834], ["O", 0.5128, 0.3852, 0.7801], ["N", 0.4274, 0.9647, 0.8164], ["Al", 0.0662, 0.612, 0.7556], ["Al", 0.9774, 0.2455, 0.8515], ["O", 0.0315, 0.626, 0.5604], ["Al", 0.5732, 0.9116, 0.5407], ["Al", 0.3746, 0.8108, 0.5611], ["O", 0.0456, 0.2658, 0.5354], ["Al", 0.1654, 0.3537, 0.7935], ["O", 0.1808, 0.428, 0.6825], ["Al", 0.4541, 0.0291, 0.6223], ["Al", 0.7618, 0.0629, 0.4947], ["O", 0.5291, 0.5144, 0.7059], ["O", 0.6156, 0.6497, 0.466], ["N", 0.7339, 0.327, 0.6665], ["O", 0.081, 0.3515, 0.8394], ["O", 0.262, 0.4516, 0.5299], ["O", 0.4554, 0.2578, 0.9574], ["Al", 0.4127, 0.9344, 0.9058], ["Al", 0.0777, 0.0567, 0.6741], ["Al", 0.1246, 0.2252, 0.9263], ["N", 0.8726, 0.7398, 0.9133], ["Al", 0.2251, 0.5808, 0.674], ["O", 0.8615, 0.5211, 0.943], ["Al", 0.987, 0.6236, 0.9306], ["Al", 0.2452, 0.6844, 0.8981], ["Al", 0.2941, 0.4346, 0.5891], ["O", 0.096, 0.8508, 0.5845], ["Al", 0.0155, 0.9348, 0.7426], ["Al", 0.9312, 0.397, 0.9212], ["N", 0.8421, 0.7112, 0.5137], ["O", 0.802, 0.1933, 0.7545], ["O", 0.1378, 0.5142, 0.7875], ["Al", 0.4838, 0.5782, 0.6587], ["O", 0.7664, 0.703, 0.7646], ["Al", 0.3405, 0.2085, 0.9265], ["O", 0.4798, 0.9185, 0.583], ["N", 0.1308, 0.6636, 0.6398], ["O", 0.5436, 0.7135, 0.6388], ["O", 0.2483, 0.1363, 0.5095], ["O", 0.8624, 0.967, 0.4768], ["N", 0.4688, 0.4556, 0.8692], ["O", 0.2249, 0.143, 0.9546], ["Al", 0.1659, 0.5618, 0.5396], ["O", 0.7187, 0.9397, 0.9435], ["O", 0.5686, 0.1161, 0.6427], ["O", 0.7228, 0.4478, 0.7423], ["O", 0.8628, 0.8402, 0.996], ["Al", 0.6295, 0.7196, 0.7925], ["O", 0.6621, 0.1065, 0.4574], ["O", 0.3022, 0.3994, 0.8094], ["N", 0.066, 0.8972, 0.851], ["Al", 0.7002, 0.1774, 0.5574], ["O", 0.0778, 0.1091, 0.4648], ["O", 0.355, 0.8484, 0.7347], ["Al", 0.1386, 0.8966, 0.5343], ["O", 0.7085, 0.9163, 0.6456], ["O", 0.7516, 0.5861, 0.6865], ["O", 0.3367, 0.8114, 0.8832], ["O", 0.8965, 0.4048, 0.4875], ["O", 0.7611, 0.092, 0.6838], ["O", 0.4815, 0.7644, 0.5273], ["O", 0.0566, 0.1506, 0.8872], ["Al", 0.0847, 0.3166, 0.6983], ["O", 0.253, 0.6888, 0.5546], ["N", 0.2478, 0.3334, 0.9079], ["Al", 0.3795, 0.8072, 0.8292], ["O", 0.6403, 0.1692, 0.987], ["O", 0.3619, 0.5636, 0.7593], ["N", 0.1701, 0.6641, 0.7188], ["N", 0.6394, 0.1723, 0.8947], ["Al", 0.0685, 0.1535, 0.7734], ["Al", 0.908, 0.3157, 0.5344], ["Al", 0.0523, 0.9895, 0.597], ["Al", 0.9892, 0.029, 0.8588], ["Al", 0.5155, 0.1098, 0.8628], ["O", 0.1999, 0.1845, 0.8013], ["Al", 0.6621, 0.7931, 0.6181], ["O", 0.4605, 0.5239, 0.4912], ["O", 0.8812, 0.9322, 0.7706], ["N", 0.672, 0.6788, 0.9663], ["N", 0.2613, 0.7325, 0.8025], ["Al", 0.3612, 0.0555, 0.5294], ["O", 0.6318, 0.5704, 0.8048], ["O", 0.4402, 0.4428, 0.5707], ["Al", 0.4433, 0.2598, 0.5747], ["O", 0.0581, 0.0225, 0.5446], ["O", 0.096, 0.7069, 0.9011], ["O", 0.8718, 0.3551, 0.5847], ["O", 0.0187, 0.0834, 0.7269], ["O", 0.0237, 0.7624, 0.7727], ["O", 0.9357, 0.7437, 0.6821], ["Al", 0.6041, 0.2515, 0.9419], ["O", 0.5667, 0.9608, 0.8795], ["Al", 0.319, 0.3662, 0.6653], ["O", 0.6955, 0.8023, 0.8347], ["Al", 0.4242, 0.7956, 0.6553], ["Al", 0.2715, 0.5623, 0.8056], ["O", 0.574, 0.8508, 0.7721], ["O", 0.4913, 0.9237, 0.663], ["O", 0.0891, 0.5875, 0.4873], ["O", 0.3738, 0.6785, 0.6854], ["O", 0.3586, 0.096, 0.66], ["Al", 0.9894, 0.6929, 0.5148], ["N", 0.8729, 0.3129, 0.8825], ["N", 0.9581, 0.1283, 0.8141], ["O", 0.9276, 0.5194, 0.6382], ["Al", 0.7239, 0.3038, 0.8776], ["Al", 0.4365, 0.4376, 0.7386], ["N", 0.6013, 0.2846, 0.5828], ["Al", 0.7797, 0.7986, 0.9537], ["O", 0.1432, 0.9512, 0.7743], ["O", 0.1511, 0.1967, 0.6751], ["Al", 0.3105, 0.7012, 0.7406], ["Al", 0.7066, 0.5484, 0.9331], ["N", 0.642, 0.5709, 0.5534], ["O", 0.3244, 0.804, 0.6148], ["O", 0.3962, 0.0891, 0.8984], ["Al", 0.7157, 0.0239, 0.8959], ["O", 0.1609, 0.0534, 0.6223], ["Al", 0.4, 0.4148, 0.5178], ["Al", 0.6618, 0.2296, 0.6312], ["O", 0.4949, 0.7076, 0.8322], ["Al", 0.854, 0.6473, 0.6552], ["Al", 0.9876, 0.7891, 0.8763]]}, "structure_after_r2scan": {"lattice_angstrom": [[11.782, 0.0, 0.0], [0.0, 11.782, 0.0], [0.0, 0.0, 32.81]], "sites_fractional": [["Ga", 0.9676, 0.0135, 0.4374], ["In", 0.2288, 0.206, 0.4511], ["Ga", 0.9902, 0.4761, 0.4504], ["In", 0.1832, 0.7181, 0.4479], ["Ga", 0.5287, 0.0213, 0.4475], ["In", 0.7596, 0.2781, 0.4554], ["Ga", 0.5214, 0.5409, 0.4363], ["In", 0.7677, 0.7457, 0.457], ["As", 0.1201, 0.363, 0.4074], ["As", 0.3894, 0.1242, 0.405], ["As", 0.0973, 0.8762, 0.401], ["As", 0.366, 0.6431, 0.404], ["As", 0.6161, 0.3794, 0.4053], ["As", 0.8674, 0.153, 0.3971], ["As", 0.6227, 0.8662, 0.408], ["As", 0.8897, 0.6216, 0.4051], ["Ga", 0.0037, 0.2533, 0.3577], ["In", 0.2499, 0.9972, 0.3603], ["Ga", 0.9947, 0.7442, 0.3572], ["In", 0.2475, 0.4966, 0.3608], ["Ga", 0.5012, 0.2518, 0.3596], ["In", 0.7449, 0.9989, 0.361], ["Ga", 0.5014, 0.7576, 0.3604], ["In", 0.7526, 0.5018, 0.3597], ["As", 0.1151, 0.125, 0.3142], ["As", 0.385, 0.375, 0.3142], ["As", 0.1151, 0.625, 0.3142], ["As", 0.385, 0.875, 0.3142], ["As", 0.6151, 0.125, 0.3142], ["As", 0.885, 0.375, 0.3142], ["As", 0.6151, 0.625, 0.3142], ["As", 0.885, 0.875, 0.3142], ["Ga", 0.0, 0.0, 0.2693], ["In", 0.25, 0.25, 0.2693], ["Ga", 0.0, 0.5, 0.2693], ["In", 0.25, 0.75, 0.2693], ["Ga", 0.5, 0.0, 0.2693], ["In", 0.75, 0.25, 0.2693], ["Ga", 0.5, 0.5, 0.2693], ["In", 0.75, 0.75, 0.2693], ["As", 0.1151, 0.375, 0.2244], ["As", 0.385, 0.125, 0.2244], ["As", 0.1151, 0.875, 0.2244], ["As", 0.385, 0.625, 0.2244], ["As", 0.6151, 0.375, 0.2244], ["As", 0.885, 0.125, 0.2244], ["As", 0.6151, 0.875, 0.2244], ["As", 0.885, 0.625, 0.2244], ["Ga", 0.0, 0.25, 0.1795], ["In", 0.25, 0.0, 0.1795], ["Ga", 0.0, 0.75, 0.1795], ["In", 0.25, 0.5, 0.1795], ["Ga", 0.5, 0.25, 0.1795], ["In", 0.75, 0.0, 0.1795], ["Ga", 0.5, 0.75, 0.1795], ["In", 0.75, 0.5, 0.1795], ["As", 0.1151, 0.125, 0.1347], ["As", 0.385, 0.375, 0.1347], ["As", 0.1151, 0.625, 0.1347], ["As", 0.385, 0.875, 0.1347], ["As", 0.6151, 0.125, 0.1347], ["As", 0.885, 0.375, 0.1347], ["As", 0.6151, 0.625, 0.1347], ["As", 0.885, 0.875, 0.1347], ["Ga", 0.0071, 0.9972, 0.0885], ["In", 0.2504, 0.2518, 0.0891], ["Ga", 0.0022, 0.4977, 0.0916], ["In", 0.2577, 0.7496, 0.087], ["Ga", 0.5014, 0.9932, 0.0909], ["In", 0.7532, 0.2474, 0.09], ["Ga", 0.4921, 0.5051, 0.0913], ["In", 0.7509, 0.7485, 0.0896], ["As", 0.1352, 0.401, 0.0422], ["As", 0.3748, 0.105, 0.0469], ["As", 0.1226, 0.8763, 0.0404], ["As", 0.3932, 0.6232, 0.0385], ["As", 0.5964, 0.3653, 0.0519], ["As", 0.8911, 0.1237, 0.0415], ["As", 0.6172, 0.876, 0.0438], ["As", 0.8718, 0.6006, 0.0488], ["Ga", 0.0108, 0.2677, 0.0105], ["In", 0.2711, 0.9859, 0.9898], ["Ga", 0.9827, 0.7423, 0.0113], ["In", 0.2241, 0.5574, 0.986], ["Ga", 0.5091, 0.2153, 0.0099], ["In", 0.7425, 0.0067, 0.9973], ["Ga", 0.5585, 0.7119, 0.9998], ["In", 0.7275, 0.4746, 0.0038], ["N", 0.3981, 0.2947, 0.7089], ["Al", 0.6651, 0.4459, 0.6828], ["N", 0.3368, 0.0531, 0.7447], ["Al", 0.7771, 0.7065, 0.8649], ["O", 0.5415, 0.0409, 0.7205], ["Al", 0.8044, 0.5647, 0.734], ["O", 0.5829, 0.4722, 0.633], ["Al", 0.6183, 0.0004, 0.6763], ["N", 0.6761, 0.3962, 0.9463], ["O", 0.6712, 0.803, 0.5635], ["Al", 0.1335, 0.8188, 0.8049], ["Al", 0.0552, 0.542, 0.6044], ["O", 0.2449, 0.5388, 0.8602], ["Al", 0.2431, 0.9369, 0.7292], ["Al", 0.8105, 0.2165, 0.7008], ["O", 0.9565, 0.0045, 0.6349], ["Al", 0.4387, 0.3427, 0.8236], ["Al", 0.151, 0.4217, 0.8749], ["Al", 0.4601, 0.9396, 0.7531], ["N", 0.7977, 0.1981, 0.5121], ["O", 0.2834, 0.9042, 0.5344], ["Al", 0.0867, 0.7434, 0.6795], ["O", 0.4148, 0.2667, 0.5192], ["Al", 0.8216, 0.0691, 0.7854], ["O", 0.0157, 0.2847, 0.9545], ["O", 0.8982, 0.711, 0.833], ["O", 0.0865, 0.2823, 0.7498], ["O", 0.6716, 0.0194, 0.5338], ["Al", 0.5531, 0.6196, 0.5122], ["O", 0.7646, 0.1269, 0.6008], ["O", 0.9439, 0.2832, 0.676], ["O", 0.3903, 0.1, 0.5772], ["Al", 0.877, 0.7747, 0.7841], ["Al", 0.335, 0.0944, 0.7986], ["O", 0.7887, 0.6858, 0.6092], ["N", 0.3206, 0.2845, 0.6144], ["Al", 0.6005, 0.9167, 0.8195], ["O", 0.0586, 0.6414, 0.9758], ["Al", 0.8083, 0.0199, 0.6351], ["Al", 0.7501, 0.6686, 0.5552], ["Al", 0.0942, 0.1288, 0.5154], ["O", 0.8552, 0.9978, 0.8805], ["Al", 0.5549, 0.5646, 0.8486], ["Al", 0.2538, 0.151, 0.6302], ["O", 0.9442, 0.5396, 0.7387], ["Al", 0.6585, 0.4154, 0.7851], ["N", 0.3129, 0.581, 0.9333], ["O", 0.6957, 0.0315, 0.8146], ["Al", 0.1966, 0.7274, 0.5968], ["O", 0.0463, 0.4743, 0.9076], ["N", 0.1211, 0.8971, 0.6927], ["O", 0.4386, 0.189, 0.8269], ["O", 0.3869, 0.9058, 0.9547], ["Al", 0.8716, 0.3592, 0.6338], ["Al", 0.5865, 0.442, 0.5801], ["Al", 0.3519, 0.4602, 0.9003], ["O", 0.6914, 0.3342, 0.8257], ["O", 0.4749, 0.9844, 0.4996], ["O", 0.0831, 0.7931, 0.4967], ["O", 0.1722, 0.4687, 0.582], ["Al", 0.4141, 0.1368, 0.7071], ["O", 0.3471, 0.493, 0.6453], ["O", 0.6786, 0.5984, 0.8804], ["O", 0.5165, 0.3746, 0.779], ["N", 0.4282, 0.9502, 0.8132], ["Al", 0.0674, 0.6012, 0.753], ["Al", 0.9832, 0.2341, 0.85], ["O", 0.0366, 0.6044, 0.5554], ["Al", 0.5741, 0.8985, 0.5385], ["Al", 0.3759, 0.7967, 0.5571], ["O", 0.0453, 0.2541, 0.5321], ["Al", 0.1663, 0.341, 0.7911], ["O", 0.1791, 0.4121, 0.6804], ["Al", 0.453, 0.016, 0.62], ["Al", 0.7591, 0.0535, 0.4906], ["O", 0.5334, 0.5007, 0.7047], ["O", 0.6168, 0.6435, 0.4627], ["N", 0.734, 0.3146, 0.6626], ["O", 0.0841, 0.3408, 0.8373], ["O", 0.2494, 0.4479, 0.5055], ["O", 0.462, 0.2527, 0.9545], ["Al", 0.413, 0.9258, 0.9034], ["Al", 0.0806, 0.044, 0.6719], ["Al", 0.1277, 0.2156, 0.9245], ["N", 0.8728, 0.7289, 0.9102], ["Al", 0.2252, 0.5649, 0.6734], ["O", 0.8652, 0.5149, 0.9398], ["Al", 0.9892, 0.6106, 0.9277], ["Al", 0.2468, 0.6734, 0.8941], ["Al", 0.3066, 0.4287, 0.5967], ["O", 0.0986, 0.8343, 0.5827], ["Al", 0.0184, 0.9204, 0.7396], ["Al", 0.928, 0.3845, 0.922], ["N", 0.8409, 0.7002, 0.5118], ["O", 0.8041, 0.1794, 0.7509], ["O", 0.1383, 0.5015, 0.7842], ["Al", 0.4873, 0.5673, 0.6587], ["O", 0.7666, 0.6931, 0.761], ["Al", 0.3439, 0.2018, 0.926], ["O", 0.4754, 0.9108, 0.5786], ["N", 0.1364, 0.6433, 0.636], ["O", 0.5489, 0.6999, 0.6372], ["O", 0.2444, 0.1186, 0.5081], ["O", 0.8554, 0.9551, 0.4706], ["N", 0.4709, 0.4436, 0.8657], ["O", 0.2276, 0.1367, 0.9538], ["Al", 0.1724, 0.5474, 0.5321], ["O", 0.7155, 0.9239, 0.941], ["O", 0.5682, 0.1026, 0.6389], ["O", 0.7259, 0.4358, 0.7387], ["O", 0.8682, 0.8344, 0.9924], ["Al", 0.6307, 0.7097, 0.7899], ["O", 0.6595, 0.1023, 0.4538], ["O", 0.3036, 0.3867, 0.8058], ["N", 0.0633, 0.8862, 0.8483], ["Al", 0.698, 0.166, 0.5539], ["O", 0.0741, 0.1043, 0.4627], ["O", 0.3561, 0.835, 0.7323], ["Al", 0.1373, 0.8824, 0.5326], ["O", 0.7112, 0.9046, 0.643], ["O", 0.7567, 0.5714, 0.6824], ["O", 0.338, 0.8018, 0.8803], ["O", 0.896, 0.3934, 0.4836], ["O", 0.7592, 0.0822, 0.6801], ["O", 0.4855, 0.7537, 0.5238], ["O", 0.0603, 0.1392, 0.8857], ["Al", 0.0831, 0.3003, 0.6964], ["O", 0.2548, 0.6767, 0.5491], ["N", 0.2501, 0.3233, 0.906], ["Al", 0.3799, 0.795, 0.8263], ["O", 0.6422, 0.1597, 0.9847], ["O", 0.3632, 0.5516, 0.7568], ["N", 0.1716, 0.6521, 0.7159], ["N", 0.6437, 0.1654, 0.8933], ["Al", 0.0724, 0.1382, 0.7719], ["Al", 0.9078, 0.3034, 0.5313], ["Al", 0.0526, 0.9727, 0.5956], ["Al", 0.9889, 0.0182, 0.8575], ["Al", 0.5166, 0.1051, 0.8634], ["O", 0.2023, 0.1703, 0.7997], ["Al", 0.6679, 0.7788, 0.6171], ["O", 0.47, 0.5084, 0.4885], ["O", 0.8826, 0.9208, 0.7669], ["N", 0.6783, 0.66, 0.9677], ["N", 0.2601, 0.7193, 0.8003], ["Al", 0.3576, 0.0386, 0.5283], ["O", 0.6364, 0.559, 0.8023], ["O", 0.428, 0.4458, 0.5665], ["Al", 0.437, 0.2457, 0.5722], ["O", 0.0547, 0.0067, 0.543], ["O", 0.0962, 0.6913, 0.8966], ["O", 0.8719, 0.3419, 0.5814], ["O", 0.0236, 0.0703, 0.7247], ["O", 0.0244, 0.7519, 0.7693], ["O", 0.9407, 0.73, 0.677], ["Al", 0.6159, 0.2527, 0.9411], ["O", 0.5669, 0.9557, 0.8771], ["Al", 0.3166, 0.3451, 0.6674], ["O", 0.694, 0.7936, 0.8323], ["Al", 0.4277, 0.7811, 0.6521], ["Al", 0.2716, 0.549, 0.803], ["O", 0.5759, 0.8406, 0.7692], ["O", 0.4932, 0.9099, 0.6589], ["O", 0.0804, 0.5854, 0.4806], ["O", 0.3782, 0.6668, 0.6832], ["O", 0.3591, 0.0815, 0.6585], ["Al", 0.9881, 0.6812, 0.5125], ["N", 0.8776, 0.2984, 0.8821], ["N", 0.9594, 0.1176, 0.8123], ["O", 0.9359, 0.5025, 0.6337], ["Al", 0.7379, 0.2693, 0.8673], ["Al", 0.4396, 0.4247, 0.7375], ["N", 0.5954, 0.2739, 0.5789], ["Al", 0.7837, 0.7868, 0.952], ["O", 0.1446, 0.938, 0.7717], ["O", 0.1535, 0.1846, 0.6719], ["Al", 0.3121, 0.689, 0.7382], ["Al", 0.7125, 0.539, 0.9282], ["N", 0.6442, 0.557, 0.5501], ["O", 0.3299, 0.783, 0.6107], ["O", 0.3968, 0.0814, 0.8973], ["Al", 0.7147, 0.0115, 0.8947], ["O", 0.162, 0.0399, 0.6193], ["Al", 0.3872, 0.4096, 0.5138], ["Al", 0.6587, 0.2182, 0.6276], ["O", 0.4949, 0.6948, 0.8281], ["Al", 0.8619, 0.63, 0.6513], ["Al", 0.9878, 0.7766, 0.8734]]}, "definitions": "The barrier for holes is the channel's valence edge less the insulator's, and that for electrons is the insulator's conduction edge less the channel's. By our own rule, the glass's valence edge passes over one filled level for every 20 anions, which in oxides usually puts it 0.2 to 0.7 eV under the highest, and with nitrogen can put it further. Its conduction edge passes over up to as many empty levels that are spread over fewer than ten atoms.", "run_times": ["r²SCAN and HSE06 on the channel's crystal in our DFT code (8 atoms): 279 s on 16 vCPUs (AMD EPYC).", "melt, quench and vibrations of the glass with PET-MAD, 6 runs (130 atoms): 1,934 to 3,005 s each on 4 vCPUs (AMD EPYC).", "r²SCAN relaxation of the glass in our DFT code, 6 runs (130 atoms): 76 to 394 s each on 16 vCPUs (AMD EPYC, Intel Xeon).", "levels of the glass in our DFT code, once with HSE06 and twice with dielectric-dependent PBE0, 6 runs (130 atoms): 138 to 437 s each on 16 vCPUs (AMD EPYC, Intel Xeon).", "melt and quench of the insulator on the channel with PET-MAD, 10 runs (276 atoms): 1,224 to 3,676 s each on 16 vCPUs (AMD EPYC).", "r²SCAN relaxation of the stack in our DFT code, 10 runs (276 atoms): 191 to 1,202 s each on 16 vCPUs (AMD EPYC, Intel Xeon)."]}